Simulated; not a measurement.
{"formula": "Mn2Zn6Al", "space_group": "Fmmm", "property": "orbital make-up of the electronic states", "method": {"name": "r²SCAN, with Löwdin's projections of the states", "program": "our DFT code", "known_error": "In our tests on 61 crystals, our DFT code and VASP agreed within 0.05 eV on a centre and 1 point on a share nine times in ten, but another choice of orbitals often changes a share by 10 to 60% of itself, and typically moves a centre by 0.1 eV, or by 0.3 for an early metal's d and 0.7 for a metal's p."}, "notes": ["Our DFT code projects the states on free atoms' orbitals, made orthogonal by Löwdin's method, and our own script averages over energy, so counts and shares are approximate.", "A shell's centre is the mean energy of the middle 80% of its filled states, over all its element's atoms, and its marks are the means around their 10% and 90% points. Its count includes its share of the bonds, so a formally empty shell has one too.", "In our tests against measurement (in arXiv:1505.05245 and arXiv:2007.11150), r²SCAN put the d states of Zn and Cd 1.6 to 3.2 eV too high.", "Energies are from the Fermi level, and states are counted down to −12 eV, or −17 for Zn 3d and Al 3p. A shell may have gaps between its marks, so its centre is a mean and needn't be a level. Weight in a distant band can pull a mark far out, and the centre too.", "Densities of states are of both spins, and are converged to about 5%, except beside narrow peaks and in dips. Those at the Fermi level are averaged over about 0.1 eV, so beside a steep edge they take in its tail.", "The remaining notes are on the crystal's structure and ground state.", "r²SCAN can give a metal moments that are too large, or that the real one lacks, and can choose the wrong order."], "caution": "Some of these results are doubtful; see the notes after them.", "structure": {"cell": {"a": 3.823, "b": 11.531, "c": 11.425}, "sites": [["Mn", "8h", 0, 0.3378, 0], ["Zn", "8i", 0, 0, 0.33], ["Zn", "16m", 0, 0.1684, 0.1662], ["Al", "4a", 0, 0, 0]], "relaxed_in": "r²SCAN", "starting_structure": "a calculated one from the Alexandria database"}, "values": {"filled_shells": {"Mn 3d": {"electrons_per_atom": 5.9, "centre_eV": -2.62, "lower_mark_eV": -4.3, "upper_mark_eV": -0.8}, "Zn 3d": {"electrons_per_atom": 10.0, "centre_eV": -7.8, "lower_mark_eV": -8.4, "upper_mark_eV": -7.3}, "Al 3p": {"electrons_per_atom": 3.3, "centre_eV": -3.98, "lower_mark_eV": -8.1, "upper_mark_eV": -0.8}}, "states_at_the_fermi_level_per_eV_per_atom": 0.39, "mean_states_per_eV_per_atom_in_ranges_from_the_fermi_level": {"−1.5 to 0 eV": 0.42, "−0.3 to 0 eV": 0.41, "0 to 0.3 eV": 0.32, "0 to 1.5 eV": 0.34}, "shares_at_the_fermi_level_percent": {"Mn 3d": 47, "Al 3p": 8, "Zn 3d": 2, "the rest": 43}, "states_at_the_fermi_level_per_eV_per_atom_of_its_element": {"Mn 3d": 0.82, "Zn 3d": 0.009, "Al 3p": 0.3}}, "ground_state": {"method": "r²SCAN", "program": "our DFT code", "energy_above_hull_meV_per_atom": 28, "magnetic_order": "antiferromagnetic"}, "notes_on_the_results": {"notes": ["Within 1.5 eV of the Fermi level the density of states, per eV and atom and averaged over about 0.1 eV, is highest (0.57) at +1.35 eV. Within 1.5 eV of the Fermi level it is lowest (0.25) at +0.65 eV.", "The rest of the states lies in shells that aren't named, such as most elements' outer s, or in no orbital, as between the atoms. At the Fermi level it is so large that the named shells are a poor description. Most metals' empty p shells aren't projected on, so their neighbours' counts and shares take in part of that weight."]}, "run_times": {"this_property": ["Our DFT code, r²SCAN single point with density of states (18 atoms, 300 k-points, 1,944-point k-mesh for the density of states, spin-polarised): 93 s on 16 vCPUs (AMD EPYC)."]}}